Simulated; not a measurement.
{"material": "amorphous SiO₂/largely crystalline HfO₂ with an oxide layer of 50% Ba and 50% Y", "family": "dipole layers between amorphous silica and largely crystalline hafnia", "design": {"dopant": "Y", "codopant": "Ba", "share": 50}, "added_cations_1e14_per_cm2": {"Ba": 3.63, "Y": 3.63}, "method": "Learned potentials made this structure. NEP89 quenched the two films, and PET-MAD relaxed them, and then, with every mass set to 25 u, melted the middle of the stack at 5000 K, held it at 3200 K for 4.5 ps, cooled it to 1400 K in 9 ps and then to 100 K, and relaxed it. r²SCAN at 500 eV (PAW, Γ point, dipole correction) then relaxed it for up to 12 steps, towards 0.12 eV/Å. Atoms tagged 0 stayed where the potentials put them, and those tagged 2 moved as one body. The undoped stacks' and crystalline oxides' values were calculated beforehand in the DFT code, with the same PAW files. A threshold shift is the vacuum step of a blank, which is the same stack with a layer of HfO₂, less this stack's.", "check_against_measurements": "This method missed its check: for six elements, differences between mean shifts were 0.32 V off, where 0.25 was allowed and predicting no change gives 0.44. That supports a large change's direction, and not its size. The other quantities are unchecked. No measured shift was compared for Ba. Measured with Y alone, in other stacks: −0.14 V for 0.1 nm of its oxide, and −0.22 V for 0.7 nm (Zheng et al., IEEE Transactions on Electron Devices, 2022).", "limits": "There is no silicon channel, gate metal or fixed charge, and the layer was put at the interface by hand. The potentials have no explicit long-range electrostatics. PET-MAD's energies favour large dipoles more than r²SCAN's do, so it probably exaggerates differences between layers. The slab's free faces can set its gap. The melt's height is fixed by an assumed volume for each oxide, which the added thickness mostly repeats.", "note": "This is one small glass. Its step scatters from glass to glass by 0.6 to 1.2 V, depending on the layer, so only the mean of many is a prediction. A state's shares are as the DFT code divides it among the atoms, and another division would give other shares.", "zero_of_the_shifts": "The blank only adds HfO₂ to HfO₂, which should shift nothing, yet its vacuum step lies 0.26 ± 0.05 V from that of the stack with no layer, for an unknown cause. So the zero of these shifts is unsure by about that much, and those from the blank were mostly more negative than the measured ones.", "threshold_shift_of_all_cells_V": {"mean": -1.091, "standard_error": 0.063, "cells": 128, "mean_from_the_stack_with_no_layer": -0.827}, "r2SCAN": {"vacuum_step_hafnia_less_silica_eV": -0.042, "slab_gap_eV": 3.438, "highest_filled_state_shares": {"O": 0.94, "Si": 0.0, "Hf": 0.03, "Y": 0.02, "Ba": 0.0}, "lowest_empty_state_shares": {"O": 0.67, "Si": 0.16, "Hf": 0.0, "Y": 0.05, "Ba": 0.11}, "threshold_shift_V": -1.551, "largest_force_left_eV_per_angstrom": 0.079, "dopants": {"Ba": {"effective_coordination_number": 4.35, "oxygen_bond_angstrom": 2.617, "share_of_its_oxygens_on_Si": 0.31, "share_of_its_oxygens_on_Hf": 0.56}, "Y": {"effective_coordination_number": 5.11, "oxygen_bond_angstrom": 2.225, "share_of_its_oxygens_on_Si": 0.18, "share_of_its_oxygens_on_Hf": 0.71}}, "Si_O_Si_bridges": 47, "oxygens_on_one_Si": 3, "O_O_bonds": 0}, "structure_from_the_learned_potentials": {"cell_angstrom": [10.5, 10.5, 29.0], "elements": "O O O Si O Si O Si O O O Si Si O Si O Si O O Si O O O Si Si O O O Si Si O Si O Si O Si O Si O Si O O Si O Si O O O O Si O O O O O O O O O O Si O Si O Si O O O O O Si O O O O O Hf O Hf Hf Hf Hf O O O O Hf O O Hf O O Hf O O Hf O O Hf O O O Hf O O O O Hf O Hf Hf O O O Hf O Hf O Hf O Hf O O Hf O O O O O O O O O O Hf Hf O Hf O Hf O O Hf O O O Y O Ba O O Ba O O O Y Y Y O Ba Ba O", "tags": "000101100101110000010110110111000110101010011011010010101100001101010001111121112211212122222212221121112121221222111212111222212112112122122112111111111111111111", "positions_angstrom": [[5.747, 2.725, 7.397], [1.735, 3.892, 5.429], [0.318, 4.396, 7.575], [6.334, 2.968, 8.884], [6.294, 5.914, 7.257], [4.701, 3.046, 11.422], [1.456, 3.77, 9.786], [0.259, 4.372, 5.948], [9.318, 0.576, 5.167], [8.856, 5.705, 12.496], [5.131, 6.697, 5.162], [10.134, 8.643, 11.023], [0.672, 4.982, 9.025], [0.468, 2.127, 11.774], [8.843, 1.992, 5.827], [10.344, 5.91, 5.545], [7.461, 5.685, 8.359], [9.013, 8.357, 5.807], [1.593, 8.544, 7.531], [7.082, 8.214, 10.465], [6.5, 4.325, 5.206], [5.706, 8.685, 9.569], [10.186, 10.028, 11.925], [5.953, 2.95, 5.808], [1.728, 7.964, 9.004], [6.826, 7.49, 11.979], [3.918, 0.04, 8.394], [9.985, 5.371, 10.094], [10.222, 5.756, 11.665], [4.367, 8.948, 8.736], [9.634, 3.344, 5.337], [9.035, 6.769, 6.009], [1.346, 0.962, 8.199], [1.5, 3.317, 11.338], [5.592, 1.698, 11.792], [6.416, 5.857, 5.628], [0.692, 8.831, 9.845], [2.049, 9.017, 6.048], [6.94, 1.628, 9.573], [10.226, 0.905, 8.23], [7.098, 6.631, 9.636], [4.352, 7.884, 7.5], [3.193, 3.701, 6.157], [1.581, 6.344, 9.005], [7.834, 6.863, 13.166], [0.735, 9.336, 5.191], [3.171, 8.318, 9.702], [2.225, 5.368, 20.072], [9.304, 1.963, 7.396], [6.918, 0.974, 11.082], [8.743, 6.346, 7.582], [9.842, 10.011, 7.503], [0.902, 4.662, 12.195], [4.4, 3.028, 5.244], [8.729, 8.357, 10.348], [3.531, 5.275, 6.638], [5.103, 3.445, 9.875], [5.037, 4.259, 12.401], [7.236, 1.981, 5.492], [2.794, 10.474, 6.156], [9.833, 9.723, 5.903], [7.792, 6.409, 5.054], [9.811, 1.047, 11.358], [8.324, 1.491, 11.86], [3.943, 6.858, 6.264], [9.773, 0.962, 9.761], [7.516, 4.09, 8.676], [8.61, 7.923, 14.083], [2.828, 7.73, 5.451], [3.059, 2.506, 7.279], [2.815, 0.906, 7.509], [6.971, 9.89, 11.15], [5.659, 8.674, 16.509], [5.509, 3.078, 15.998], [0.507, 5.256, 18.154], [9.198, 5.445, 20.037], [0.438, 5.576, 23.516], [4.0, 7.966, 18.443], [9.189, 4.196, 18.265], [0.214, 1.557, 19.81], [2.189, 8.24, 22.411], [7.437, 5.577, 23.516], [2.249, 3.652, 16.373], [6.733, 0.504, 18.011], [7.439, 6.829, 21.932], [5.665, 2.784, 20.326], [9.187, 8.24, 22.414], [3.999, 2.849, 18.308], [7.436, 4.105, 22.128], [5.684, 2.989, 22.418], [0.437, 9.355, 22.128], [9.186, 4.429, 23.943], [7.439, 0.324, 23.522], [7.435, 1.578, 21.94], [3.654, 0.045, 18.552], [0.438, 0.323, 23.522], [5.692, 9.677, 23.944], [2.187, 4.426, 23.946], [2.141, 4.019, 18.397], [2.166, 2.459, 20.182], [7.44, 9.358, 22.125], [5.697, 7.944, 20.297], [7.529, 6.657, 19.745], [0.439, 7.894, 18.286], [5.682, 1.621, 23.895], [5.677, 0.223, 20.197], [2.186, 6.869, 23.884], [0.46, 6.514, 19.816], [5.687, 6.872, 23.886], [3.936, 5.576, 23.514], [5.544, 4.206, 17.805], [3.934, 4.103, 22.126], [9.185, 9.675, 23.946], [9.189, 1.619, 23.895], [2.183, 9.038, 18.417], [8.079, 5.893, 17.825], [5.658, 9.344, 18.627], [2.185, 1.616, 23.897], [9.39, 9.22, 18.549], [5.685, 4.431, 23.94], [4.103, 1.548, 19.876], [5.803, 5.485, 19.514], [3.834, 6.324, 14.302], [2.185, 2.986, 22.421], [0.437, 6.828, 21.931], [3.938, 6.829, 21.931], [2.19, 9.674, 23.941], [7.321, 3.141, 18.278], [9.19, 6.87, 23.888], [0.763, 10.442, 18.715], [2.18, 7.986, 20.256], [0.437, 1.576, 21.939], [0.373, 2.745, 18.253], [2.395, 8.855, 16.438], [9.185, 2.988, 22.42], [3.999, 6.494, 19.818], [3.934, 1.577, 21.939], [5.69, 8.24, 22.412], [9.26, 7.987, 20.275], [3.94, 0.324, 23.522], [3.942, 9.356, 22.128], [9.111, 2.8, 20.221], [7.273, 1.57, 19.719], [0.437, 4.103, 22.129], [3.038, 2.857, 11.608], [9.197, 3.635, 16.271], [5.3, 4.725, 14.575], [6.904, 6.083, 14.203], [0.293, 9.323, 14.839], [3.657, 5.42, 17.988], [0.239, 7.324, 11.843], [7.707, 1.518, 16.012], [8.992, 9.321, 16.611], [0.839, 1.318, 15.041], [5.721, 5.759, 16.51], [3.986, 7.222, 16.309], [7.464, 7.437, 16.237], [0.524, 3.324, 15.259], [8.966, 0.351, 19.665], [4.235, 6.706, 11.888], [3.374, 1.293, 16.206], [7.458, 8.308, 18.489]]}, "structure_after_r2SCAN": {"cell_angstrom": [10.5, 10.5, 29.0], "elements": "O O O Si O Si O Si O O O Si Si O Si O Si O O Si O O O Si Si O O O Si Si O Si O Si O Si O Si O Si O O Si O Si O O O O Si O O O O O O O O O O Si O Si O Si O O O O O Si O O O O O Hf O Hf Hf Hf Hf O O O O Hf O O Hf O O Hf O O Hf O O Hf O O O Hf O O O O Hf O Hf Hf O O O Hf O Hf O Hf O Hf O O Hf O O O O O O O O O O Hf Hf O Hf O Hf O O Hf O O O Y O Ba O O Ba O O O Y Y Y O Ba Ba O", "tags": "000101100101110000010110110111000110101010011011010010101100001101010001111121112211212122222212221121112121221222111212111222212112112122122112111111111111111111", "positions_angstrom": [[5.747, 2.725, 7.397], [1.735, 3.892, 5.429], [0.318, 4.396, 7.575], [6.332, 2.966, 8.882], [6.294, 5.914, 7.257], [4.651, 3.028, 11.365], [1.43, 3.763, 9.777], [0.259, 4.372, 5.948], [9.318, 0.576, 5.167], [8.718, 5.647, 12.412], [5.131, 6.697, 5.162], [10.066, 8.614, 11.019], [0.65, 4.98, 9.031], [0.443, 2.094, 11.748], [8.843, 1.992, 5.827], [10.344, 5.91, 5.545], [7.461, 5.685, 8.359], [9.013, 8.357, 5.807], [1.593, 8.544, 7.531], [7.023, 8.2, 10.459], [6.5, 4.325, 5.206], [5.692, 8.693, 9.532], [10.128, 10.001, 11.911], [5.953, 2.95, 5.808], [1.699, 7.958, 9.005], [6.696, 7.451, 11.923], [3.918, 0.04, 8.394], [9.928, 5.372, 10.046], [10.12, 5.722, 11.64], [4.346, 8.95, 8.732], [9.634, 3.344, 5.337], [9.035, 6.769, 6.009], [1.346, 0.962, 8.199], [1.447, 3.31, 11.335], [5.534, 1.674, 11.744], [6.416, 5.857, 5.628], [0.643, 8.789, 9.85], [2.049, 9.017, 6.048], [6.929, 1.617, 9.55], [10.226, 0.905, 8.23], [7.073, 6.628, 9.611], [4.352, 7.884, 7.5], [3.193, 3.701, 6.157], [1.572, 6.337, 9.003], [7.652, 6.748, 13.106], [0.735, 9.336, 5.191], [3.141, 8.333, 9.685], [1.722, 5.262, 19.919], [9.304, 1.963, 7.396], [6.882, 0.962, 11.061], [8.743, 6.346, 7.582], [9.842, 10.011, 7.503], [0.812, 4.651, 12.136], [4.4, 3.028, 5.244], [8.665, 8.363, 10.329], [3.531, 5.275, 6.638], [5.06, 3.409, 9.817], [5.001, 4.255, 12.298], [7.236, 1.981, 5.492], [2.794, 10.474, 6.156], [9.833, 9.723, 5.903], [7.792, 6.409, 5.054], [9.78, 1.024, 11.354], [8.286, 1.48, 11.828], [3.943, 6.858, 6.264], [9.76, 0.94, 9.751], [7.516, 4.09, 8.676], [8.376, 7.815, 14.032], [2.828, 7.73, 5.451], [3.059, 2.506, 7.279], [2.815, 0.906, 7.509], [6.909, 9.882, 11.151], [5.188, 8.573, 16.349], [5.046, 2.969, 15.874], [-0.008, 5.087, 18.024], [8.677, 5.341, 19.916], [-0.083, 5.454, 23.351], [3.51, 7.84, 18.28], [8.64, 4.088, 18.153], [-0.29, 1.457, 19.612], [1.668, 8.119, 22.246], [6.916, 5.455, 23.351], [1.855, 3.568, 16.272], [6.131, 0.444, 17.857], [6.917, 6.707, 21.767], [5.13, 2.665, 20.167], [8.666, 8.118, 22.249], [3.51, 2.71, 18.167], [6.914, 3.983, 21.963], [5.163, 2.868, 22.253], [-0.085, 9.234, 21.963], [8.664, 4.307, 23.778], [6.917, 0.203, 23.357], [6.914, 1.457, 21.775], [3.139, -0.084, 18.393], [-0.084, 0.202, 23.357], [5.171, 9.556, 23.778], [1.666, 4.305, 23.78], [1.677, 3.904, 18.278], [1.634, 2.358, 19.99], [6.919, 9.236, 21.96], [5.177, 7.831, 20.137], [7.022, 6.564, 19.603], [-0.058, 7.76, 18.093], [5.161, 1.499, 23.729], [5.168, 0.096, 20.058], [1.664, 6.747, 23.718], [-0.052, 6.391, 19.658], [5.166, 6.75, 23.72], [3.415, 5.455, 23.349], [5.033, 4.082, 17.697], [3.412, 3.982, 21.96], [8.664, 9.554, 23.781], [8.668, 1.497, 23.729], [1.694, 8.901, 18.25], [7.624, 5.826, 17.703], [5.14, 9.231, 18.474], [1.663, 1.495, 23.731], [8.909, 9.114, 18.412], [5.163, 4.309, 23.775], [3.59, 1.406, 19.725], [5.313, 5.379, 19.371], [3.586, 6.234, 14.13], [1.664, 2.865, 22.256], [-0.084, 6.706, 21.765], [3.416, 6.708, 21.765], [1.668, 9.553, 23.776], [6.788, 3.044, 18.18], [8.668, 6.748, 23.723], [0.272, 10.3, 18.601], [1.672, 7.869, 20.084], [-0.084, 1.455, 21.774], [-0.13, 2.575, 17.958], [1.96, 8.704, 16.279], [8.664, 2.867, 22.254], [3.503, 6.387, 19.675], [3.413, 1.456, 21.773], [5.169, 8.119, 22.246], [8.762, 7.883, 20.109], [3.418, 0.202, 23.356], [3.42, 9.235, 21.962], [8.632, 2.701, 20.031], [6.744, 1.463, 19.57], [-0.084, 3.982, 21.963], [2.992, 2.837, 11.583], [8.548, 3.513, 16.176], [5.036, 4.637, 14.497], [6.673, 5.969, 14.092], [-0.093, 9.208, 14.811], [3.185, 5.296, 17.86], [0.125, 7.289, 11.843], [7.18, 1.353, 15.882], [8.474, 9.276, 16.492], [0.473, 1.143, 14.968], [5.295, 5.661, 16.406], [3.548, 7.092, 16.154], [7.034, 7.363, 16.134], [0.004, 3.058, 15.503], [8.449, 0.277, 19.442], [4.137, 6.672, 11.825], [2.995, 1.196, 16.026], [6.952, 8.226, 18.349]]}, "run_times": ["melt and quench of 2 cells with the learned potential PET-MAD, 64 runs (162 atoms): 2,029 to 4,530 s each on 4 vCPUs (AMD EPYC, Intel Xeon).", "r²SCAN relaxation, 128 runs (162 atoms): 105 to 1,453 s each on 16 vCPUs (AMD EPYC, Intel Xeon).", "HSE06 single point, 4 runs (162 atoms): 361 to 460 s each on 16 vCPUs (AMD EPYC)."]}